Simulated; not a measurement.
{"formula": "Y5SbS5", "space_group": "C2/m", "property": "band gap", "method": {"name": "HSE06, without phonons or spin–orbit coupling, but for the values that name the coupling", "program": "dft", "known_error": "In our tests HSE06 closed several narrow gaps, of up to 0.3 eV, and an optical one of 0.75 eV. A zero can also be false where the real crystal has a lower symmetry."}, "notes": ["The calculation keeps the crystal's symmetry, so it could miss a gap that needs orbitals or charges to order, or atoms to pair."], "values": {"band_gap_eV": 0.0, "band_gap_with_spin_orbit_eV": 0.0}, "structure": {"cell": {"a": 12.547, "b": 5.662, "c": 8.009, "beta": 108.35}, "sites": [["Y", "2a", 0, 0, 0], ["Y", "4i", 0.3294, 0, 0.6515], ["Y", "4i", 0.3332, 0, 0.1825], ["Sb", "2b", 0, 0.5, 0], ["S", "2d", 0, 0.5, 0.5], ["S", "4i", 0.1659, 0, 0.3334], ["S", "4i", 0.1734, 0, 0.842]], "relaxed_in": "r²SCAN+rVV10", "starting_structure": "a calculated one from the Alexandria database"}, "ground_state": {"method": "r²SCAN+rVV10", "program": "dft", "energy_above_hull_meV_per_atom": 83, "band_gap_eV": 0.0, "band_gap_with_spin_orbit_eV": 0.0, "magnetic_order": "none"}, "notes_on_the_results": {"notes": ["When HSE06 is made self-consistent with spin–orbit coupling, there is still no gap."]}, "run_times": {"this_property": ["HSE06 single point with band energies (11 atoms, 75 k-points, bands at 10 k-points): 29 s on 16 vCPUs (AMD EPYC).", "r²SCAN+SOC single point with band energies (11 atoms, 108 k-points, with a search for the band edges over many further k-points): 32 s on 16 vCPUs (AMD EPYC).", "HSE06+SOC single point with band energies (11 atoms, 75 k-points, bands at 4 k-points): 1.8 min on 32 vCPUs (AMD EPYC).", "r²SCAN single point (11 atoms, 36 k-points): 10 s on 4 vCPUs (AMD EPYC).", "r²SCAN single point (11 atoms, 384 k-points): 11 s on 16 vCPUs (AMD EPYC).", "r²SCAN single point with band energies (11 atoms, 192 k-points, bands at 239 k-points): 14 s on 16 vCPUs (AMD EPYC).", "Together these used 81 vCPU-minutes."]}}